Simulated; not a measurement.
{"formula": "K8H3Cl4F", "space_group": "R-3m", "property": "band gap", "method": {"name": "HSE06, without phonons or spin–orbit coupling, but for the values that name the coupling", "program": "dft"}, "notes": ["Whether the gap is direct is left open, since the calculated cell is nearly 4 copies of a smaller one, whose bands it folds together."], "values": {"band_gap_eV": 5.23, "gap_type": null, "least_direct_gap_eV": null, "band_gap_with_spin_orbit_eV": 5.23}, "structure": {"cell": {"a": 8.317, "c": 20.563}, "sites": [["K", "6c", 0, 0, 0.2414], ["K", "18h", 0.1632, 0.8368, 0.5733], ["H", "9d", 0.5, 0, 0.5], ["Cl", "3a", 0, 0, 0], ["Cl", "9e", 0.5, 0, 0], ["F", "3b", 0, 0, 0.5]], "relaxed_in": "r²SCAN+rVV10", "starting_structure": "a calculated one from the Alexandria database"}, "ground_state": {"method": "r²SCAN+rVV10", "program": "dft", "energy_above_hull_meV_per_atom": 23, "band_gap_eV": 4.52, "magnetic_order": "none"}, "notes_on_the_results": {"notes": ["Spin–orbit coupling doesn't change the gap in r²SCAN on this structure, and so is taken not to change HSE06's."], "on_the_method": {"known_error": "In our tests on ten ionic halides to which it gave 4 to 6 eV, HSE06 was 1.1 to 2.6 eV narrower than the measured band gap."}}, "run_times": {"this_property": ["HSE06 single point with band energies (16 atoms, 16 k-points, bands at 2 k-points): 18 s on 16 vCPUs (Intel Xeon).", "r²SCAN single point, 2 runs (16 atoms): 5 s (3×3×3 k-mesh) and 8 s (98 k-points) on 4 vCPUs (Intel Xeon).", "r²SCAN single point with band energies (16 atoms, 3×3×3 k-mesh, bands at 35 k-points): 9 s on 16 vCPUs (Intel Xeon).", "r²SCAN single point with band energies (16 atoms, 3×3×3 k-mesh, bands at 12 k-points): 8 s on 4 vCPUs (Intel Xeon).", "r²SCAN+SOC single point with band energies (16 atoms, 3×3×3 k-mesh, with a search for the band edges over many further k-points): 12 s on 16 vCPUs (Intel Xeon).", "Together these used 12 vCPU-minutes.", "Of these, the runs added for a study of the band edges with spin–orbit coupling (methods run: r²SCAN, r²SCAN+SOC) used 7.0 vCPU-minutes.", "A calculation may also rest on runs that weren't added for it."]}}